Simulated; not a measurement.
{"formula": "Sr2P2Se6", "space_group": "P2_1/c", "property": "Seebeck coefficient against doping and temperature", "of": {"carriers": "holes"}, "method": {"name": "Boltzmann equation at a constant relaxation time, on HSE06's bands with spin–orbit coupling, as our own script fitted them to its levels and r²SCAN's", "program": "The DFT code and BoltzTraP2 26.3.1", "known_error": "In our only tests with gaps over 1 eV in r²SCAN, on three oxides and TiCoSb, whose gaps reach 2.2 eV, it fell short of all 14 measured coefficients, typically by a third. Our checks add no k-points between the lines that a note describes, so a value can occasionally be off by several times what they show, above all where many bands cross near an edge, as in a supercell."}, "notes": ["Each mass is that of one parabolic band with as many holes and the same conductivity or Seebeck coefficient.", "The values without an axis are for grains of all orientations side by side. In so low a symmetry the axes are the conductivity's principal ones, which are found anew at each doping and temperature.", "While one sign of carrier conducts, the coefficient depends on how the relaxation time changes with energy, and not on its length. The second set of values has scattering in proportion to the density of states, which in doped crystals missed measurements by more, nearly always falling short, and sometimes had the wrong sign.", "The highest power factor is sought among the dopings of 10¹⁷ to 10²¹ per cm³ that give the coefficient the carriers' own sign, and leave the Fermi level within 0.5 eV of the gap.", "Doping only moves the Fermi level in the static crystal's bands, which is crude at 10²¹ per cm³. Phonon drag and polarons are left out, and whether the crystal can be so doped or so heated isn't calculated.", "The remaining notes are on the crystal's structure and ground state.", "The gap in r²SCAN+rVV10 is typically 20 to 30% too narrow, by our tests."], "structure": {"cell": {"a": 6.984, "b": 7.794, "c": 11.883, "beta": 124.42}, "sites": [["Sr", "4e", 0.213, 0.1084, 0.2511], ["P", "4e", 0.1227, 0.6064, 0.0636], ["Se", "4e", 0.109, 0.1965, 0.9461], ["Se", "4e", 0.28, 0.6996, 0.959], ["Se", "4e", 0.3676, 0.0018, 0.7655]], "relaxed_in": "r²SCAN+rVV10", "starting_structure": "a measured one from the Crystallography Open Database"}, "values": {"net_doping_per_cm3": [1e+18, 1e+19, 1e+20, 1e+21], "seebeck_coefficient_microvolt_per_K": {"300 K": [626, 429, 242, 87], "600 K": [718, 520, 324, 136], "900 K": [757, 558, 360, 164]}, "seebeck_coefficient_with_scattering_by_density_of_states_microvolt_per_K": {"300 K": [516, 319, 140, 38], "600 K": [640, 442, 249, 86], "900 K": [702, 503, 307, 124]}, "seebeck_coefficient_by_axis_microvolt_per_K": {"best conducting": {"300 K": [620, 424, 241, 80], "600 K": [712, 514, 318, 142], "900 K": [764, 566, 368, 172]}, "second": {"300 K": [642, 444, 251, 100], "600 K": [730, 531, 334, 131], "900 K": [749, 550, 352, 154]}, "third": {"300 K": [609, 412, 226, 80], "600 K": [710, 511, 315, 133], "900 K": [756, 558, 360, 168]}}, "conductivity_over_relaxation_time_1e18_per_ohm_m_s": {"300 K": [0.015, 0.14, 1.4, 9.8], "600 K": [0.0097, 0.097, 0.95, 7.8], "900 K": [0.0072, 0.072, 0.71, 6.1]}, "conductivity_over_relaxation_time_by_axis_1e18_per_ohm_m_s": {"best conducting": {"300 K": [0.019, 0.19, 1.8, 13], "600 K": [0.012, 0.12, 1.2, 10], "900 K": [0.0092, 0.092, 0.91, 8.1]}, "second": {"300 K": [0.016, 0.15, 1.5, 11], "600 K": [0.012, 0.12, 1.1, 9.2], "900 K": [0.0087, 0.087, 0.85, 7.1]}, "third": {"300 K": [0.0088, 0.087, 0.79, 5.0], "600 K": [0.0053, 0.053, 0.51, 4.0], "900 K": [0.0038, 0.038, 0.38, 3.2]}}, "fermi_level_below_the_valence_band_top_eV": {"300 K": [-0.12, -0.06, 0.01, 0.1], "600 K": [-0.31, -0.19, -0.07, 0.07], "900 K": [-0.52, -0.35, -0.16, 0.03]}, "conductivity_mass_in_electron_masses": {"300 K": [1.9, 2.0, 2.1, 2.9], "600 K": [2.9, 2.9, 3.0, 3.6], "900 K": [3.9, 3.9, 4.0, 4.6]}, "seebeck_mass_in_electron_masses": {"300 K": [2.8, 2.8, 2.9, 3.1], "600 K": [2.9, 2.9, 2.9, 2.7], "900 K": [2.6, 2.6, 2.5, 2.3]}, "highest_power_factor_over_relaxation_time_1e10_W_per_m_K2_s": {"300 K": 9.6, "600 K": 16, "900 K": 17}, "doping_at_that_power_factor_per_cm3": {"300 K": 3e+20, "600 K": 6e+20, "900 K": 7e+20}, "seebeck_coefficient_at_that_power_factor_microvolt_per_K": {"300 K": 158, "600 K": 182, "900 K": 190}, "gap_of_these_bands_eV": 3.16}, "ground_state": {"method": "r²SCAN+rVV10", "program": "dft", "energy_above_hull_meV_per_atom": 0, "magnetic_order": "none"}, "notes_on_the_results": {"notes": ["The bands are r²SCAN's, corrected by a fit to HSE06's own levels at 35 k-points. Near the edges the fit misses a point that is left out of it by about 3 meV, on average.", "The bands have a gap of 3.16 eV, against a gap of 2.57 eV in r²SCAN with spin–orbit coupling.", "Within 0.3 eV of their top, the valence bands have maxima at the zone-boundary point k = (0.5, 0, 0) (one valley), at a point near k = (0.42, 0.15, −0.28) (2 valleys, 0.04 eV lower), at the zone-boundary point k = (0, 0.5, 0.5) (one valley, 0.11 eV lower) and at the zone-boundary point k = (0, 0.5, 0.5) (one valley, 0.19 eV lower). Here k is in the reciprocal axes of the conventional cell. Valleys with a barrier of under 15 meV between them count as one. Where two bands cross, the interpolation can make the crossing look like a valley.", "The sums count the calculated bands' states within 1.2 eV of the band edges, with BoltzTraP2's limit on the Fermi function's argument (fd._FD_XMAX) set to 60. For the second set, our script finds the mean squared velocity at each energy in bins of 0.005 meV, on up to eight randomly shifted k-meshes.", "BoltzTraP2 interpolated the bands from 773 k-points that symmetry leaves distinct, and misses further points near the edges by about 1 meV. The crystal's lattice planes lie up to 9.8 Å apart, so each k-point near a band edge was put on a line of 12 across the zone, at right angles to those planes. As a check, the sums were repeated with lines of half as many, and with a Fourier series that is smoother from one line to the next, each time with other random shifts. That changes the given tables of Seebeck coefficients and conductivities by 2% or less, with a coefficient's size taken as at least 86 μV/K and at most 500."]}, "run_times": {"this_property": ["r²SCAN single point (20 atoms, 24 k-points): 13 s on 4 vCPUs (AMD EPYC).", "r²SCAN single point (20 atoms, 72 k-points): 11 s on 16 vCPUs (AMD EPYC).", "r²SCAN single point with band energies, 3 runs (20 atoms, 24 k-points): from 7 s (bands at 15 k-points) to 18 s (bands at 55 k-points) on 16 vCPUs (AMD EPYC), summing to 38 s.", "r²SCAN+SOC single point with band energies, 17 runs (20 atoms, 24 k-points): from 21 s (bands at 5 k-points) to 6.2 min (bands at 61 k-points) on 16 vCPUs, summing to 36 min.", "Gaussian-process model of a hybrid's correction to the bands, 3 runs: 2 to 3 s each on 4 vCPUs (Intel Xeon), summing to 7 s.", "HSE06+SOC single point with band energies, 5 runs (20 atoms, 8 k-points, bands at 6 k-points, light settings): 2.0 to 3.4 min each on 32 vCPUs (AMD EPYC), summing to 14 min.", "BoltzTraP2, band interpolation and Boltzmann transport, 3 runs (20 atoms, 20 bands): from 13 s (641 irreducible k-points) to 18 s (773 irreducible k-points) on 4 vCPUs (AMD EPYC), summing to 48 s.", "BoltzTraP2, band interpolation and search for valleys (20 atoms, 20 bands, 289 irreducible k-points): 2 s on 4 vCPUs (AMD EPYC).", "Together these used 17 vCPU-hours."]}}